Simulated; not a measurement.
{"material": "amorphous Si₀.₈Ta₀.₂O₁.₈N₀.₂ on GaN", "family": "amorphous insulators on GaN and silicon carbide", "design": {"channel": "GaN", "host": "Si", "guest": "Ta", "share": 0.2, "nitrogen": 0.1}, "what": "one periodic stack of amorphous Si₀.₈Ta₀.₂O₁.₈N₀.₂ and GaN(0001), with two interfaces", "formula": "Ga120Ta8H18N130O78Si32", "method": "Quenched from the melt with the learned potential PET-MAD, and partly relaxed in r²SCAN with the channel's inner planes held. The barriers use this stack's line-up, HSE06 edges for the channel, and dielectric-dependent PBE0 edges for the vibrating glass. The channel is two mirrored halves, whose backs are capped with hydrogen and face each other across a gap.", "check_against_measurements": {"summary": "Barriers for holes were compared with 18 photoemission values from three groups, mostly of simple oxides on GaN. A change of insulator within one group's values was 0.63 eV off, against 1.03 eV for predicting no change, but among the metal oxides alone it was hardly better than predicting no change. Barriers for electrons failed the same check (1.6 eV off, no better than no change), and oxynitrides, the interface's own dipole and the other properties are unchecked.", "properties": {"barrier for holes": {"bar": "missed, with an error in a change of 0.63 eV, where 0.5 was allowed and predicting no change gives 1.03", "least_change_taken_as_resolved": "0.65 eV"}}, "failed": {"barrier for electrons": "an error in a change of 1.63 eV, against a bar of 0.50 and 1.60 for predicting no change"}}, "known_limit": "Against 12 measured cases on GaN and SiC, ten of this method's conduction edges were within about 0.8 eV, as often high as low. MgO's was about 3 eV too low, and that of an oxide of Al and Ti 1.5 eV too high. So a change in the barrier for electrons between insulators was no better than predicting none.", "caveats": ["By our own rule, a cell is partly crystallised if its cations' strongest Bragg peak is over half a perfect crystal's. Glassy ones have 0.15 to 0.4 of it, and some lie between.", "The hybrid's gaps of these glasses can miss those of real films by about 2 eV either way. Silica's is 9.9 eV against a measured 8.9 (Afanas'ev and Stesmans, 2000), and MgO's barriers on GaN are 2.3 eV for holes and 0.1 for electrons, against a measured 1.2 and 2.8 (Supardan and colleagues, 2019)."], "against_photoemission": "This very pair wasn't compared. In the check's SiO₂ on GaN, the barrier for holes is within 0.1 eV of the median of 2 series of measurements (whose values span 1.2 eV). Nitrogen moves the valence edge, and this design may miss by another amount.", "quench_ps": 13.8, "partly_crystallised": false, "strongest_bragg_peak_of_the_cations": 0.227, "barriers_ev": {"electrons": 2.13, "holes": 2.132}, "r2scan_gap_at_one_k_point_ev": 0.012, "largest_force_left_ev_angstrom": 0.174, "structure_from_learned_potential": {"lattice_angstrom": [[9.567, 5.524, 0.0], [-9.567, 5.524, 0.0], [0.0, 0.0, 47.41]], "sites_fractional": [["Ga", 0.0053, 0.5052, 0.5929], ["Ga", 0.169, 0.8295, 0.5943], ["Ga", 0.0054, 0.0015, 0.5898], ["Ga", 0.1692, 0.3354, 0.5911], ["Ga", 0.3347, 0.6691, 0.5906], ["Ga", 0.3323, 0.1656, 0.5895], ["Ga", 0.4976, 0.5009, 0.5879], ["Ga", 0.6671, 0.8363, 0.5924], ["Ga", 0.5024, 0.0068, 0.5943], ["Ga", 0.6666, 0.3375, 0.5886], ["Ga", 0.8298, 0.6657, 0.5928], ["Ga", 0.8348, 0.1688, 0.5836], ["N", 0.1676, 0.6676, 0.5771], ["N", 0.3337, 0.9982, 0.5796], ["N", 0.1662, 0.1679, 0.577], ["N", 0.3332, 0.5019, 0.5771], ["N", 0.5041, 0.8411, 0.5799], ["N", 0.5003, 0.3344, 0.5765], ["N", 0.6663, 0.6704, 0.5785], ["N", 0.8351, 0.0007, 0.5782], ["N", 0.6677, 0.1703, 0.5779], ["N", 0.8363, 0.5025, 0.5792], ["N", 0.0, 0.8298, 0.58], ["N", 0.0023, 0.3364, 0.5789], ["Ga", 0.1669, 0.6675, 0.5368], ["Ga", 0.3328, 0.9984, 0.5376], ["Ga", 0.1667, 0.167, 0.5362], ["Ga", 0.3331, 0.5007, 0.5361], ["Ga", 0.5004, 0.8346, 0.5376], ["Ga", 0.4995, 0.3331, 0.5356], ["Ga", 0.6673, 0.6676, 0.5367], ["Ga", 0.8334, 0.998, 0.5359], ["Ga", 0.6644, 0.1663, 0.5358], ["Ga", 0.8349, 0.5013, 0.5371], ["Ga", 0.0009, 0.8319, 0.5376], ["Ga", 0.0027, 0.3364, 0.5362], ["N", 0.0, 0.5, 0.5235], ["N", 0.1667, 0.8333, 0.5235], ["N", 0.0, 0.0, 0.5235], ["N", 0.1667, 0.3333, 0.5235], ["N", 0.3333, 0.6667, 0.5235], ["N", 0.3333, 0.1667, 0.5235], ["N", 0.5, 0.5, 0.5235], ["N", 0.6667, 0.8333, 0.5235], ["N", 0.5, 0.0, 0.5235], ["N", 0.6667, 0.3333, 0.5235], ["N", 0.8333, 0.6667, 0.5235], ["N", 0.8333, 0.1667, 0.5235], ["Ga", 0.0, 0.5, 0.4822], ["Ga", 0.1667, 0.8333, 0.4822], ["Ga", 0.0, 0.0, 0.4822], ["Ga", 0.1667, 0.3333, 0.4822], ["Ga", 0.3333, 0.6667, 0.4822], ["Ga", 0.3333, 0.1667, 0.4822], ["Ga", 0.5, 0.5, 0.4822], ["Ga", 0.6667, 0.8333, 0.4822], ["Ga", 0.5, 0.0, 0.4822], ["Ga", 0.6667, 0.3333, 0.4822], ["Ga", 0.8333, 0.6667, 0.4822], ["Ga", 0.8333, 0.1667, 0.4822], ["N", 0.1667, 0.6667, 0.4687], ["N", 0.3333, 1.0, 0.4687], ["N", 0.1667, 0.1667, 0.4687], ["N", 0.3333, 0.5, 0.4687], ["N", 0.5, 0.8333, 0.4687], ["N", 0.5, 0.3333, 0.4687], ["N", 0.6667, 0.6667, 0.4687], ["N", 0.8333, 1.0, 0.4687], ["N", 0.6667, 0.1667, 0.4687], ["N", 0.8333, 0.5, 0.4687], ["N", 0.0, 0.8333, 0.4687], ["N", 1.0, 0.3333, 0.4687], ["Ga", 0.1667, 0.6667, 0.4275], ["Ga", 0.3333, 1.0, 0.4275], ["Ga", 0.1667, 0.1667, 0.4275], ["Ga", 0.3333, 0.5, 0.4275], ["Ga", 0.5, 0.8333, 0.4275], ["Ga", 0.5, 0.3333, 0.4275], ["Ga", 0.6667, 0.6667, 0.4275], ["Ga", 0.8333, 1.0, 0.4275], ["Ga", 0.6667, 0.1667, 0.4275], ["Ga", 0.8333, 0.5, 0.4275], ["Ga", 0.0, 0.8333, 0.4275], ["Ga", 1.0, 0.3333, 0.4275], ["N", 0.0, 0.5, 0.414], ["N", 0.1667, 0.8333, 0.414], ["N", 0.0, 0.0, 0.414], ["N", 0.1667, 0.3333, 0.414], ["N", 0.3333, 0.6667, 0.414], ["N", 0.3333, 0.1667, 0.414], ["N", 0.5, 0.5, 0.414], ["N", 0.6667, 0.8333, 0.414], ["N", 0.5, 0.0, 0.414], ["N", 0.6667, 0.3333, 0.414], ["N", 0.8333, 0.6667, 0.414], ["N", 0.8333, 0.1667, 0.414], ["Ga", 0.0, 0.5, 0.3727], ["Ga", 0.1667, 0.8333, 0.3727], ["Ga", 0.0, 0.0, 0.3727], ["Ga", 0.1667, 0.3333, 0.3727], ["Ga", 0.3333, 0.6667, 0.3727], ["Ga", 0.3333, 0.1667, 0.3727], ["Ga", 0.5, 0.5, 0.3727], ["Ga", 0.6667, 0.8333, 0.3727], ["Ga", 0.5, 0.0, 0.3727], ["Ga", 0.6667, 0.3333, 0.3727], ["Ga", 0.8333, 0.6667, 0.3727], ["Ga", 0.8333, 0.1667, 0.3727], ["N", 0.1667, 0.6667, 0.3592], ["N", 0.3333, 1.0, 0.3592], ["N", 0.1667, 0.1667, 0.3592], ["N", 0.3333, 0.5, 0.3592], ["N", 0.5, 0.8333, 0.3592], ["N", 0.5, 0.3333, 0.3592], ["N", 0.6667, 0.6667, 0.3592], ["N", 0.8333, 1.0, 0.3592], ["N", 0.6667, 0.1667, 0.3592], ["N", 0.8333, 0.5, 0.3592], ["N", 0.0, 0.8333, 0.3592], ["N", 1.0, 0.3333, 0.3592], ["H", 0.3333, 1.0, 0.3377], ["H", 0.1667, 0.1667, 0.3377], ["H", 0.3333, 0.5, 0.3377], ["H", 0.5, 0.8333, 0.3377], ["H", 0.6667, 0.6667, 0.3377], ["H", 0.6667, 0.1667, 0.3377], ["H", 0.8333, 0.5, 0.3377], ["H", 0.0, 0.8333, 0.3377], ["H", 1.0, 0.3333, 0.3377], ["Ga", 0.9952, 0.4987, 0.9999], ["Ga", 0.1618, 0.8351, 0.9988], ["Ga", 0.9848, 0.9912, 0.0027], ["Ga", 0.1558, 0.328, 0.0002], ["Ga", 0.3253, 0.6662, 0.999], ["Ga", 0.3285, 0.1637, 0.0069], ["Ga", 0.4918, 0.4978, 0.0016], ["Ga", 0.661, 0.8274, 0.9995], ["Ga", 0.5013, 0.0015, 0.9981], ["Ga", 0.6595, 0.333, 0.0006], ["Ga", 0.8286, 0.6623, 0.0032], ["Ga", 0.8283, 0.169, 0.0031], ["N", 0.1599, 0.668, 0.0128], ["N", 0.3329, 0.9983, 0.0128], ["N", 0.1591, 0.1621, 0.013], ["N", 0.3231, 0.4967, 0.0123], ["N", 0.4947, 0.8314, 0.0116], ["N", 0.4939, 0.332, 0.0147], ["N", 0.659, 0.661, 0.0146], ["N", 0.8224, 0.9984, 0.0145], ["N", 0.6604, 0.1672, 0.0144], ["N", 0.8287, 0.4942, 0.0138], ["N", 0.9974, 0.8328, 0.0145], ["N", 0.9968, 0.3346, 0.0145], ["Ga", 0.1658, 0.6668, 0.0543], ["Ga", 0.3338, 0.9978, 0.0551], ["Ga", 0.1647, 0.1665, 0.0557], ["Ga", 0.3319, 0.5001, 0.0545], ["Ga", 0.4996, 0.8333, 0.0539], ["Ga", 0.5013, 0.3347, 0.0561], ["Ga", 0.6658, 0.6665, 0.0554], ["Ga", 0.831, 0.9994, 0.0556], ["Ga", 0.6652, 0.1665, 0.0552], ["Ga", 0.8333, 0.4988, 0.0551], ["Ga", 0.0006, 0.8332, 0.0554], ["Ga", 0.9998, 0.3342, 0.0554], ["N", 0.0, 0.5, 0.0683], ["N", 0.1667, 0.8333, 0.0683], ["N", 0.0, 0.0, 0.0683], ["N", 0.1667, 0.3333, 0.0683], ["N", 0.3333, 0.6667, 0.0683], ["N", 0.3333, 0.1667, 0.0683], ["N", 0.5, 0.5, 0.0683], ["N", 0.6667, 0.8333, 0.0683], ["N", 0.5, 0.0, 0.0683], ["N", 0.6667, 0.3333, 0.0683], ["N", 0.8333, 0.6667, 0.0683], ["N", 0.8333, 0.1667, 0.0683], ["Ga", 0.0, 0.5, 0.1096], ["Ga", 0.1667, 0.8333, 0.1096], ["Ga", 0.0, 0.0, 0.1096], ["Ga", 0.1667, 0.3333, 0.1096], ["Ga", 0.3333, 0.6667, 0.1096], ["Ga", 0.3333, 0.1667, 0.1096], ["Ga", 0.5, 0.5, 0.1096], ["Ga", 0.6667, 0.8333, 0.1096], ["Ga", 0.5, 0.0, 0.1096], ["Ga", 0.6667, 0.3333, 0.1096], ["Ga", 0.8333, 0.6667, 0.1096], ["Ga", 0.8333, 0.1667, 0.1096], ["N", 0.1667, 0.6667, 0.1231], ["N", 0.3333, 1.0, 0.1231], ["N", 0.1667, 0.1667, 0.1231], ["N", 0.3333, 0.5, 0.1231], ["N", 0.5, 0.8333, 0.1231], ["N", 0.5, 0.3333, 0.1231], ["N", 0.6667, 0.6667, 0.1231], ["N", 0.8333, 1.0, 0.1231], ["N", 0.6667, 0.1667, 0.1231], ["N", 0.8333, 0.5, 0.1231], ["N", 0.0, 0.8333, 0.1231], ["N", 1.0, 0.3333, 0.1231], ["Ga", 0.1667, 0.6667, 0.1643], ["Ga", 0.3333, 1.0, 0.1643], ["Ga", 0.1667, 0.1667, 0.1643], ["Ga", 0.3333, 0.5, 0.1643], ["Ga", 0.5, 0.8333, 0.1643], ["Ga", 0.5, 0.3333, 0.1643], ["Ga", 0.6667, 0.6667, 0.1643], ["Ga", 0.8333, 1.0, 0.1643], ["Ga", 0.6667, 0.1667, 0.1643], ["Ga", 0.8333, 0.5, 0.1643], ["Ga", 0.0, 0.8333, 0.1643], ["Ga", 1.0, 0.3333, 0.1643], ["N", 0.0, 0.5, 0.1778], ["N", 0.1667, 0.8333, 0.1778], ["N", 0.0, 0.0, 0.1778], ["N", 0.1667, 0.3333, 0.1778], ["N", 0.3333, 0.6667, 0.1778], ["N", 0.3333, 0.1667, 0.1778], ["N", 0.5, 0.5, 0.1778], ["N", 0.6667, 0.8333, 0.1778], ["N", 0.5, 0.0, 0.1778], ["N", 0.6667, 0.3333, 0.1778], ["N", 0.8333, 0.6667, 0.1778], ["N", 0.8333, 0.1667, 0.1778], ["Ga", 0.0, 0.5, 0.2191], ["Ga", 0.1667, 0.8333, 0.2191], ["Ga", 0.0, 0.0, 0.2191], ["Ga", 0.1667, 0.3333, 0.2191], ["Ga", 0.3333, 0.6667, 0.2191], ["Ga", 0.3333, 0.1667, 0.2191], ["Ga", 0.5, 0.5, 0.2191], ["Ga", 0.6667, 0.8333, 0.2191], ["Ga", 0.5, 0.0, 0.2191], ["Ga", 0.6667, 0.3333, 0.2191], ["Ga", 0.8333, 0.6667, 0.2191], ["Ga", 0.8333, 0.1667, 0.2191], ["N", 0.1667, 0.6667, 0.2326], ["N", 0.3333, 1.0, 0.2326], ["N", 0.1667, 0.1667, 0.2326], ["N", 0.3333, 0.5, 0.2326], ["N", 0.5, 0.8333, 0.2326], ["N", 0.5, 0.3333, 0.2326], ["N", 0.6667, 0.6667, 0.2326], ["N", 0.8333, 1.0, 0.2326], ["N", 0.6667, 0.1667, 0.2326], ["N", 0.8333, 0.5, 0.2326], ["N", 0.0, 0.8333, 0.2326], ["N", 1.0, 0.3333, 0.2326], ["H", 0.3333, 1.0, 0.2541], ["H", 0.1667, 0.1667, 0.2541], ["H", 0.3333, 0.5, 0.2541], ["H", 0.5, 0.8333, 0.2541], ["H", 0.6667, 0.6667, 0.2541], ["H", 0.6667, 0.1667, 0.2541], ["H", 0.8333, 0.5, 0.2541], ["H", 0.0, 0.8333, 0.2541], ["H", 1.0, 0.3333, 0.2541], ["N", 0.1343, 0.4542, 0.9187], ["Si", 0.1841, 0.6573, 0.6409], ["N", 0.7371, 0.5595, 0.8399], ["O", 0.9558, 0.7175, 0.816], ["N", 0.439, 0.3085, 0.7231], ["N", 0.6368, 0.3197, 0.9595], ["O", 0.9943, 0.6046, 0.8642], ["Si", 0.675, 0.1978, 0.8843], ["Ta", 0.7997, 0.7694, 0.9396], ["O", 0.0843, 0.2649, 0.9625], ["Si", 0.4055, 0.1364, 0.8296], ["O", 0.678, 0.5811, 0.9215], ["Si", 0.7979, 0.8386, 0.874], ["O", 0.1803, 0.4461, 0.7968], ["Ta", 0.9459, 0.1833, 0.8583], ["O", 0.0103, 0.3629, 0.6938], ["Ta", 0.9553, 0.2999, 0.9305], ["N", 0.4447, 0.1842, 0.7784], ["Si", 0.3187, 0.4315, 0.7996], ["Si", 0.329, 0.7935, 0.7587], ["Si", 0.0508, 0.1182, 0.9465], ["O", 0.7651, 0.8539, 0.9059], ["O", 0.0382, 0.5208, 0.631], ["Si", 0.9065, 0.6709, 0.8494], ["N", 0.1812, 0.8006, 0.7657], ["Si", 0.8004, 0.5947, 0.804], ["O", 0.0131, 0.7886, 0.7235], ["O", 0.2505, 0.0457, 0.7421], ["O", 0.9929, 0.8536, 0.9248], ["O", 0.87, 0.9909, 0.8582], ["O", 0.7031, 0.091, 0.8633], ["O", 0.4602, 0.4473, 0.9632], ["Si", 0.6736, 0.1628, 0.7372], ["O", 0.434, 0.579, 0.8148], ["O", 0.6146, 0.4698, 0.6765], ["O", 0.3591, 0.3927, 0.7701], ["Si", 0.9684, 0.0309, 0.767], ["O", 0.6493, 0.9642, 0.8145], ["Si", 0.9155, 0.8582, 0.7188], ["O", 0.699, 0.6248, 0.7842], ["O", 0.7625, 0.1556, 0.7111], ["O", 0.8187, 0.9648, 0.7809], ["O", 0.9557, 0.2428, 0.8215], ["O", 0.2819, 0.3037, 0.8209], ["O", 0.3144, 0.6905, 0.7343], ["O", 0.5096, 0.1079, 0.8901], ["O", 0.6911, 0.0783, 0.7625], ["O", 0.8204, 0.2142, 0.9644], ["Ta", 0.4554, 0.6345, 0.8525], ["Si", 0.6699, 0.1885, 0.9492], ["Si", 0.2911, 0.2894, 0.8549], ["O", 0.901, 0.586, 0.765], ["O", 0.0163, 0.4902, 0.9595], ["O", 0.3431, 0.3203, 0.6735], ["Ta", 0.1694, 0.5299, 0.7077], ["O", 0.0517, 0.9559, 0.781], ["Si", 0.1643, 0.5902, 0.9414], ["O", 0.003, 0.9957, 0.6295], ["O", 0.1861, 0.866, 0.9607], ["O", 0.9574, 0.3336, 0.8813], ["O", 0.4762, 0.8208, 0.8553], ["O", 0.6441, 0.3498, 0.6304], ["O", 0.5094, 0.203, 0.6761], ["O", 0.1794, 0.798, 0.6325], ["O", 0.399, 0.4467, 0.8668], ["Si", 0.0299, 0.3088, 0.7907], ["O", 0.5454, 0.0406, 0.9598], ["O", 0.5869, 0.7762, 0.7688], ["Si", 0.3937, 0.4268, 0.7367], ["O", 0.8874, 0.1148, 0.6684], ["N", 0.3389, 0.0905, 0.7942], ["O", 0.9134, 0.7918, 0.8692], ["O", 0.7791, 0.7616, 0.7364], ["Si", 0.0352, 0.6898, 0.7452], ["O", 0.2708, 0.4383, 0.7201], ["Ta", 0.1059, 0.5458, 0.8844], ["O", 0.3352, 0.1897, 0.6276], ["Ta", 0.8605, 0.9468, 0.6537], ["O", 0.1319, 0.2399, 0.8656], ["N", 0.7532, 0.2332, 0.9164], ["O", 0.7021, 0.8617, 0.632], ["Ta", 0.5548, 0.4067, 0.9369], ["N", 0.7743, 0.4223, 0.8033], ["O", 0.5088, 0.102, 0.73], ["Si", 0.1968, 0.9651, 0.7723], ["O", 0.4283, 0.2702, 0.9109], ["O", 0.1543, 0.6819, 0.9143], ["O", 0.4562, 0.8899, 0.7775], ["O", 0.8438, 0.6684, 0.9654], ["O", 0.7717, 0.6304, 0.6312], ["O", 0.0553, 0.1975, 0.7739], ["Si", 0.8609, 0.2313, 0.684], ["O", 0.469, 0.0361, 0.8356], ["Si", 0.6407, 0.4931, 0.6427], ["Si", 0.1529, 0.9376, 0.9347], ["O", 0.2992, 0.6605, 0.9606], ["O", 0.0492, 0.5709, 0.7284], ["O", 0.2007, 0.3393, 0.6294], ["O", 0.9374, 0.9827, 0.9641], ["O", 0.4875, 0.4674, 0.6294], ["O", 0.3234, 0.6628, 0.6288], ["O", 0.186, 0.0998, 0.9442], ["O", 0.5495, 0.0712, 0.6315], ["Si", 0.6495, 0.9363, 0.7805], ["O", 0.8813, 0.8564, 0.6857], ["O", 0.9467, 0.3633, 0.7723], ["O", 0.2592, 0.5837, 0.8632], ["O", 0.2031, 0.6366, 0.6759], ["N", 0.3195, 0.1502, 0.8596], ["O", 0.9765, 0.1443, 0.9186], ["Si", 0.3724, 0.1241, 0.8927], ["O", 0.5353, 0.5729, 0.7365], ["O", 0.6466, 0.7277, 0.8598], ["O", 0.7175, 0.3284, 0.8633], ["O", 0.6731, 0.7905, 0.9622], ["O", 0.9765, 0.0123, 0.7328], ["O", 0.7666, 0.262, 0.6625], ["Si", 0.5707, 0.9734, 0.8417], ["Si", 0.6097, 0.2072, 0.6503], ["Si", 0.4777, 0.3228, 0.6879], ["O", 0.7287, 0.3248, 0.7463], ["Si", 0.6515, 0.6842, 0.7575], ["O", 0.524, 0.2977, 0.8276], ["Si", 0.3262, 0.3197, 0.6396], ["Si", 0.6866, 0.3906, 0.8348], ["O", 0.2586, 0.9837, 0.9079], ["Si", 0.4143, 0.1664, 0.7419], ["Si", 0.833, 0.4139, 0.7715]]}, "structure_after_r2scan": {"lattice_angstrom": [[9.567, 5.524, 0.0], [-9.567, 5.524, 0.0], [0.0, 0.0, 47.41]], "sites_fractional": [["Ga", 0.0088, 0.5025, 0.5928], ["Ga", 0.1719, 0.8289, 0.5946], ["Ga", 0.0065, 0.0014, 0.5896], ["Ga", 0.1711, 0.3353, 0.5916], ["Ga", 0.3387, 0.6696, 0.5907], ["Ga", 0.3351, 0.1657, 0.5899], ["Ga", 0.5014, 0.5008, 0.5886], ["Ga", 0.673, 0.8383, 0.5925], ["Ga", 0.5082, 0.0089, 0.594], ["Ga", 0.67, 0.3351, 0.5888], ["Ga", 0.833, 0.6646, 0.5929], ["Ga", 0.8394, 0.1685, 0.594], ["N", 0.1711, 0.6681, 0.5771], ["N", 0.3362, 0.998, 0.5797], ["N", 0.1697, 0.1681, 0.5771], ["N", 0.3375, 0.5023, 0.5773], ["N", 0.5079, 0.8413, 0.5798], ["N", 0.5037, 0.3349, 0.5767], ["N", 0.669, 0.6694, 0.5786], ["N", 0.8383, 0.0002, 0.5779], ["N", 0.6722, 0.1705, 0.5779], ["N", 0.8393, 0.5021, 0.5791], ["N", 0.0032, 0.8293, 0.58], ["N", 0.0057, 0.3355, 0.5787], ["Ga", 0.1668, 0.6669, 0.537], ["Ga", 0.3335, 0.9985, 0.5379], ["Ga", 0.1669, 0.1673, 0.5365], ["Ga", 0.333, 0.5002, 0.5365], ["Ga", 0.5014, 0.8351, 0.5378], ["Ga", 0.5002, 0.3331, 0.536], ["Ga", 0.6677, 0.6681, 0.537], ["Ga", 0.8337, 0.0005, 0.537], ["Ga", 0.6674, 0.1664, 0.537], ["Ga", 0.8353, 0.5009, 0.5373], ["Ga", 0.0009, 0.8321, 0.5378], ["Ga", 0.0004, 0.3335, 0.5375], ["N", 0.0, 0.5, 0.5235], ["N", 0.1667, 0.8333, 0.5235], ["N", 0.0, 0.0, 0.5235], ["N", 0.1667, 0.3333, 0.5235], ["N", 0.3333, 0.6667, 0.5235], ["N", 0.3333, 0.1667, 0.5235], ["N", 0.5, 0.5, 0.5235], ["N", 0.6667, 0.8333, 0.5235], ["N", 0.5, 0.0, 0.5235], ["N", 0.6667, 0.3333, 0.5235], ["N", 0.8333, 0.6667, 0.5235], ["N", 0.8333, 0.1667, 0.5235], ["Ga", 0.0, 0.5, 0.4822], ["Ga", 0.1667, 0.8333, 0.4822], ["Ga", 0.0, 0.0, 0.4822], ["Ga", 0.1667, 0.3333, 0.4822], ["Ga", 0.3333, 0.6667, 0.4822], ["Ga", 0.3333, 0.1667, 0.4822], ["Ga", 0.5, 0.5, 0.4822], ["Ga", 0.6667, 0.8333, 0.4822], ["Ga", 0.5, 0.0, 0.4822], ["Ga", 0.6667, 0.3333, 0.4822], ["Ga", 0.8333, 0.6667, 0.4822], ["Ga", 0.8333, 0.1667, 0.4822], ["N", 0.1667, 0.6667, 0.4687], ["N", 0.3333, 1.0, 0.4687], ["N", 0.1667, 0.1667, 0.4687], ["N", 0.3333, 0.5, 0.4687], ["N", 0.5, 0.8333, 0.4687], ["N", 0.5, 0.3333, 0.4687], ["N", 0.6667, 0.6667, 0.4687], ["N", 0.8333, 1.0, 0.4687], ["N", 0.6667, 0.1667, 0.4687], ["N", 0.8333, 0.5, 0.4687], ["N", 0.0, 0.8333, 0.4687], ["N", 1.0, 0.3333, 0.4687], ["Ga", 0.1667, 0.6667, 0.4275], ["Ga", 0.3333, 1.0, 0.4275], ["Ga", 0.1667, 0.1667, 0.4275], ["Ga", 0.3333, 0.5, 0.4275], ["Ga", 0.5, 0.8333, 0.4275], ["Ga", 0.5, 0.3333, 0.4275], ["Ga", 0.6667, 0.6667, 0.4275], ["Ga", 0.8333, 1.0, 0.4275], ["Ga", 0.6667, 0.1667, 0.4275], ["Ga", 0.8333, 0.5, 0.4275], ["Ga", 0.0, 0.8333, 0.4275], ["Ga", 1.0, 0.3333, 0.4275], ["N", 0.0, 0.5, 0.414], ["N", 0.1667, 0.8333, 0.414], ["N", 0.0, 0.0, 0.414], ["N", 0.1667, 0.3333, 0.414], ["N", 0.3333, 0.6667, 0.414], ["N", 0.3333, 0.1667, 0.414], ["N", 0.5, 0.5, 0.414], ["N", 0.6667, 0.8333, 0.414], ["N", 0.5, 0.0, 0.414], ["N", 0.6667, 0.3333, 0.414], ["N", 0.8333, 0.6667, 0.414], ["N", 0.8333, 0.1667, 0.414], ["Ga", 0.0, 0.5, 0.3727], ["Ga", 0.1667, 0.8333, 0.3727], ["Ga", 0.0, 0.0, 0.3727], ["Ga", 0.1667, 0.3333, 0.3727], ["Ga", 0.3333, 0.6667, 0.3727], ["Ga", 0.3333, 0.1667, 0.3727], ["Ga", 0.5, 0.5, 0.3727], ["Ga", 0.6667, 0.8333, 0.3727], ["Ga", 0.5, 0.0, 0.3727], ["Ga", 0.6667, 0.3333, 0.3727], ["Ga", 0.8333, 0.6667, 0.3727], ["Ga", 0.8333, 0.1667, 0.3727], ["N", 0.1667, 0.6667, 0.3592], ["N", 0.3333, 1.0, 0.3592], ["N", 0.1667, 0.1667, 0.3592], ["N", 0.3333, 0.5, 0.3592], ["N", 0.5, 0.8333, 0.3592], ["N", 0.5, 0.3333, 0.3592], ["N", 0.6667, 0.6667, 0.3592], ["N", 0.8333, 1.0, 0.3592], ["N", 0.6667, 0.1667, 0.3592], ["N", 0.8333, 0.5, 0.3592], ["N", 0.0, 0.8333, 0.3592], ["N", 1.0, 0.3333, 0.3592], ["H", 0.3333, 1.0, 0.3377], ["H", 0.1667, 0.1667, 0.3377], ["H", 0.3333, 0.5, 0.3377], ["H", 0.5, 0.8333, 0.3377], ["H", 0.6667, 0.6667, 0.3377], ["H", 0.6667, 0.1667, 0.3377], ["H", 0.8333, 0.5, 0.3377], ["H", 0.0, 0.8333, 0.3377], ["H", 1.0, 0.3333, 0.3377], ["Ga", 0.9967, 0.4991, 0.9996], ["Ga", 0.1652, 0.8382, 0.9987], ["Ga", 0.9879, 0.9929, 0.0025], ["Ga", 0.157, 0.3255, 0.0003], ["Ga", 0.3264, 0.6662, 0.9988], ["Ga", 0.3321, 0.1653, 0.9993], ["Ga", 0.4932, 0.4965, 0.0014], ["Ga", 0.6624, 0.8271, 0.9989], ["Ga", 0.5009, 0.0022, 0.9979], ["Ga", 0.66, 0.3335, 0.0004], ["Ga", 0.8301, 0.6627, 0.0028], ["Ga", 0.8291, 0.1691, 0.003], ["N", 0.1609, 0.6683, 0.0126], ["N", 0.3348, 0.9989, 0.0129], ["N", 0.1601, 0.1613, 0.0131], ["N", 0.3244, 0.4967, 0.0122], ["N", 0.4965, 0.8315, 0.0113], ["N", 0.4962, 0.3331, 0.0147], ["N", 0.6608, 0.6619, 0.0144], ["N", 0.8233, 0.9982, 0.014], ["N", 0.6618, 0.1677, 0.0143], ["N", 0.8307, 0.4948, 0.0137], ["N", 0.9982, 0.8328, 0.0143], ["N", 0.9981, 0.3348, 0.0142], ["Ga", 0.1659, 0.6674, 0.0541], ["Ga", 0.3341, 0.9999, 0.0543], ["Ga", 0.1666, 0.1663, 0.0548], ["Ga", 0.332, 0.4998, 0.0544], ["Ga", 0.4997, 0.8337, 0.0537], ["Ga", 0.4998, 0.3331, 0.0553], ["Ga", 0.6657, 0.6662, 0.0552], ["Ga", 0.8314, 0.9994, 0.0552], ["Ga", 0.6649, 0.1666, 0.0551], ["Ga", 0.8331, 0.4985, 0.055], ["Ga", 0.001, 0.8335, 0.0552], ["Ga", 0.0003, 0.3342, 0.0552], ["N", 0.0, 0.5, 0.0683], ["N", 0.1667, 0.8333, 0.0683], ["N", 0.0, 0.0, 0.0683], ["N", 0.1667, 0.3333, 0.0683], ["N", 0.3333, 0.6667, 0.0683], ["N", 0.3333, 0.1667, 0.0683], ["N", 0.5, 0.5, 0.0683], ["N", 0.6667, 0.8333, 0.0683], ["N", 0.5, 0.0, 0.0683], ["N", 0.6667, 0.3333, 0.0683], ["N", 0.8333, 0.6667, 0.0683], ["N", 0.8333, 0.1667, 0.0683], ["Ga", 0.0, 0.5, 0.1096], ["Ga", 0.1667, 0.8333, 0.1096], ["Ga", 0.0, 0.0, 0.1096], ["Ga", 0.1667, 0.3333, 0.1096], ["Ga", 0.3333, 0.6667, 0.1096], ["Ga", 0.3333, 0.1667, 0.1096], ["Ga", 0.5, 0.5, 0.1096], ["Ga", 0.6667, 0.8333, 0.1096], ["Ga", 0.5, 0.0, 0.1096], ["Ga", 0.6667, 0.3333, 0.1096], ["Ga", 0.8333, 0.6667, 0.1096], ["Ga", 0.8333, 0.1667, 0.1096], ["N", 0.1667, 0.6667, 0.1231], ["N", 0.3333, 1.0, 0.1231], ["N", 0.1667, 0.1667, 0.1231], ["N", 0.3333, 0.5, 0.1231], ["N", 0.5, 0.8333, 0.1231], ["N", 0.5, 0.3333, 0.1231], ["N", 0.6667, 0.6667, 0.1231], ["N", 0.8333, 1.0, 0.1231], ["N", 0.6667, 0.1667, 0.1231], ["N", 0.8333, 0.5, 0.1231], ["N", 0.0, 0.8333, 0.1231], ["N", 1.0, 0.3333, 0.1231], ["Ga", 0.1667, 0.6667, 0.1643], ["Ga", 0.3333, 1.0, 0.1643], ["Ga", 0.1667, 0.1667, 0.1643], ["Ga", 0.3333, 0.5, 0.1643], ["Ga", 0.5, 0.8333, 0.1643], ["Ga", 0.5, 0.3333, 0.1643], ["Ga", 0.6667, 0.6667, 0.1643], ["Ga", 0.8333, 1.0, 0.1643], ["Ga", 0.6667, 0.1667, 0.1643], ["Ga", 0.8333, 0.5, 0.1643], ["Ga", 0.0, 0.8333, 0.1643], ["Ga", 1.0, 0.3333, 0.1643], ["N", 0.0, 0.5, 0.1778], ["N", 0.1667, 0.8333, 0.1778], ["N", 0.0, 0.0, 0.1778], ["N", 0.1667, 0.3333, 0.1778], ["N", 0.3333, 0.6667, 0.1778], ["N", 0.3333, 0.1667, 0.1778], ["N", 0.5, 0.5, 0.1778], ["N", 0.6667, 0.8333, 0.1778], ["N", 0.5, 0.0, 0.1778], ["N", 0.6667, 0.3333, 0.1778], ["N", 0.8333, 0.6667, 0.1778], ["N", 0.8333, 0.1667, 0.1778], ["Ga", 0.0, 0.5, 0.2191], ["Ga", 0.1667, 0.8333, 0.2191], ["Ga", 0.0, 0.0, 0.2191], ["Ga", 0.1667, 0.3333, 0.2191], ["Ga", 0.3333, 0.6667, 0.2191], ["Ga", 0.3333, 0.1667, 0.2191], ["Ga", 0.5, 0.5, 0.2191], ["Ga", 0.6667, 0.8333, 0.2191], ["Ga", 0.5, 0.0, 0.2191], ["Ga", 0.6667, 0.3333, 0.2191], ["Ga", 0.8333, 0.6667, 0.2191], ["Ga", 0.8333, 0.1667, 0.2191], ["N", 0.1667, 0.6667, 0.2326], ["N", 0.3333, 1.0, 0.2326], ["N", 0.1667, 0.1667, 0.2326], ["N", 0.3333, 0.5, 0.2326], ["N", 0.5, 0.8333, 0.2326], ["N", 0.5, 0.3333, 0.2326], ["N", 0.6667, 0.6667, 0.2326], ["N", 0.8333, 1.0, 0.2326], ["N", 0.6667, 0.1667, 0.2326], ["N", 0.8333, 0.5, 0.2326], ["N", 0.0, 0.8333, 0.2326], ["N", 1.0, 0.3333, 0.2326], ["H", 0.3333, 1.0, 0.2541], ["H", 0.1667, 0.1667, 0.2541], ["H", 0.3333, 0.5, 0.2541], ["H", 0.5, 0.8333, 0.2541], ["H", 0.6667, 0.6667, 0.2541], ["H", 0.6667, 0.1667, 0.2541], ["H", 0.8333, 0.5, 0.2541], ["H", 0.0, 0.8333, 0.2541], ["H", 1.0, 0.3333, 0.2541], ["N", 0.1353, 0.4521, 0.9186], ["Si", 0.1895, 0.6565, 0.6413], ["N", 0.7439, 0.5604, 0.838], ["O", 0.9661, 0.713, 0.8153], ["N", 0.4413, 0.3006, 0.7241], ["N", 0.6433, 0.3227, 0.9592], ["O", 0.9966, 0.6027, 0.8639], ["Si", 0.6783, 0.1976, 0.8837], ["Ta", 0.8037, 0.7669, 0.9392], ["O", 0.0846, 0.2613, 0.9622], ["Si", 0.4103, 0.1384, 0.8268], ["O", 0.6832, 0.5792, 0.9207], ["Si", 0.8012, 0.8353, 0.8733], ["O", 0.1829, 0.4438, 0.795], ["Ta", 0.9493, 0.1803, 0.8584], ["O", 0.015, 0.3635, 0.6938], ["Ta", 0.957, 0.2985, 0.9306], ["N", 0.4567, 0.1577, 0.7795], ["Si", 0.3206, 0.4287, 0.7997], ["Si", 0.3316, 0.7916, 0.7588], ["Si", 0.0508, 0.1156, 0.9458], ["O", 0.7705, 0.8508, 0.9054], ["O", 0.0457, 0.5197, 0.6307], ["Si", 0.9101, 0.6689, 0.8483], ["N", 0.1844, 0.7982, 0.7652], ["Si", 0.8127, 0.5918, 0.8019], ["O", 0.005, 0.7785, 0.7244], ["O", 0.252, 0.0446, 0.7432], ["O", 0.9957, 0.8471, 0.924], ["O", 0.8723, 0.9877, 0.8576], ["O", 0.711, 0.0922, 0.8634], ["O", 0.4677, 0.4541, 0.9626], ["Si", 0.671, 0.1551, 0.7364], ["O", 0.4347, 0.5767, 0.815], ["O", 0.6219, 0.4664, 0.6771], ["O", 0.3634, 0.3883, 0.7709], ["Si", 0.9691, 0.0232, 0.7664], ["O", 0.6584, 0.9695, 0.8139], ["Si", 0.9162, 0.856, 0.718], ["O", 0.7138, 0.627, 0.7823], ["O", 0.7667, 0.1552, 0.7108], ["O", 0.819, 0.959, 0.78], ["O", 0.9642, 0.242, 0.8218], ["O", 0.2762, 0.3027, 0.8217], ["O", 0.3183, 0.6901, 0.734], ["O", 0.5144, 0.1049, 0.8906], ["O", 0.689, 0.066, 0.7606], ["O", 0.822, 0.2125, 0.9641], ["Ta", 0.4579, 0.6334, 0.8524], ["Si", 0.6723, 0.1891, 0.9489], ["Si", 0.2938, 0.2863, 0.8551], ["O", 0.9066, 0.578, 0.766], ["O", 0.0163, 0.488, 0.9593], ["O", 0.3523, 0.3214, 0.674], ["Ta", 0.1756, 0.5286, 0.708], ["O", 0.0437, 0.9397, 0.7795], ["Si", 0.1649, 0.5872, 0.9411], ["O", 0.0113, 0.9976, 0.629], ["O", 0.1892, 0.8701, 0.9605], ["O", 0.9617, 0.3339, 0.8807], ["O", 0.4827, 0.8227, 0.8539], ["O", 0.6497, 0.348, 0.6305], ["O", 0.515, 0.2015, 0.6759], ["O", 0.1816, 0.7954, 0.6325], ["O", 0.3993, 0.446, 0.8669], ["Si", 0.0341, 0.3025, 0.7902], ["O", 0.5487, 0.041, 0.9596], ["O", 0.5879, 0.7676, 0.7698], ["Si", 0.3962, 0.4186, 0.7374], ["O", 0.896, 0.1156, 0.6693], ["N", 0.3209, 0.0767, 0.7964], ["O", 0.9175, 0.7902, 0.868], ["O", 0.7707, 0.7645, 0.7333], ["Si", 0.0387, 0.6861, 0.7456], ["O", 0.2735, 0.434, 0.7211], ["Ta", 0.1072, 0.5451, 0.884], ["O", 0.3407, 0.1906, 0.6278], ["Ta", 0.8687, 0.9502, 0.6532], ["O", 0.1335, 0.2335, 0.8667], ["N", 0.7567, 0.2337, 0.9162], ["O", 0.709, 0.8571, 0.6319], ["Ta", 0.5579, 0.4066, 0.9367], ["N", 0.7755, 0.4155, 0.803], ["O", 0.5101, 0.0983, 0.7277], ["Si", 0.1985, 0.9637, 0.7734], ["O", 0.4341, 0.2687, 0.9107], ["O", 0.1541, 0.6787, 0.9143], ["O", 0.458, 0.8796, 0.7784], ["O", 0.8452, 0.6636, 0.965], ["O", 0.7778, 0.6263, 0.6311], ["O", 0.0585, 0.1896, 0.7741], ["Si", 0.8662, 0.2307, 0.6842], ["O", 0.4874, 0.0513, 0.8355], ["Si", 0.6477, 0.4905, 0.6435], ["Si", 0.1564, 0.9369, 0.9336], ["O", 0.2995, 0.6584, 0.9604], ["O", 0.0526, 0.568, 0.7283], ["O", 0.2115, 0.3434, 0.6295], ["O", 0.9413, 0.9789, 0.9635], ["O", 0.4956, 0.4676, 0.6299], ["O", 0.33, 0.666, 0.6287], ["O", 0.1845, 0.0988, 0.9411], ["O", 0.5495, 0.0694, 0.6313], ["Si", 0.6498, 0.93, 0.7802], ["O", 0.893, 0.8578, 0.6844], ["O", 0.9438, 0.3494, 0.7721], ["O", 0.2628, 0.5861, 0.8634], ["O", 0.2091, 0.635, 0.676], ["N", 0.3276, 0.1513, 0.8592], ["O", 0.9737, 0.1417, 0.9184], ["Si", 0.3778, 0.1233, 0.8918], ["O", 0.5374, 0.5656, 0.7366], ["O", 0.6496, 0.7237, 0.8597], ["O", 0.7155, 0.3268, 0.8628], ["O", 0.6773, 0.79, 0.9617], ["O", 0.9786, 0.01, 0.7321], ["O", 0.7723, 0.2606, 0.6623], ["Si", 0.5774, 0.9769, 0.8409], ["Si", 0.615, 0.205, 0.6505], ["Si", 0.4838, 0.3189, 0.6892], ["O", 0.7295, 0.3183, 0.7459], ["Si", 0.6553, 0.6814, 0.7567], ["O", 0.5219, 0.3053, 0.8268], ["Si", 0.3345, 0.3213, 0.6403], ["Si", 0.6847, 0.3895, 0.834], ["O", 0.2638, 0.9814, 0.9071], ["Si", 0.4199, 0.1584, 0.7448], ["Si", 0.8322, 0.4024, 0.7715]]}, "definitions": "The barrier for holes is the channel's valence edge less the insulator's, and that for electrons is the insulator's conduction edge less the channel's. By our own rule, the glass's valence edge passes over one filled level for every 20 anions, which in oxides usually puts it 0.2 to 0.7 eV under the highest, and with nitrogen can put it further. Its conduction edge passes over up to as many empty levels that are spread over fewer than ten atoms.", "run_times": ["r²SCAN and HSE06 on the channel's crystal (4 atoms): 11 s on 16 vCPUs (Intel Xeon).", "melt, quench and vibrations of the glass with PET-MAD, 6 runs (120 atoms): 2,368 to 2,620 s each on 4 vCPUs (AMD EPYC).", "r²SCAN relaxation of the glass in the DFT code, 6 runs (120 atoms): 159 to 442 s each on 16 vCPUs (AMD EPYC, Intel Xeon).", "levels of the glass in the DFT code, once with HSE06 and twice with dielectric-dependent PBE0, 6 runs (120 atoms): 275 to 693 s each on 16 vCPUs (AMD EPYC, Intel Xeon).", "melt and quench of the insulator on the channel with PET-MAD, 10 runs (296 atoms): 1,007 to 1,860 s each on 16 vCPUs (AMD EPYC, Intel Xeon).", "r²SCAN relaxation of the stack in the DFT code, 10 runs (386 atoms): 314 to 884 s each on 16 vCPUs (AMD EPYC, Intel Xeon)."]}